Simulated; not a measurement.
{"formula": "Co9Ge4B2", "space_group": "I-42m", "property": "Bader charges", "method": {"name": "r²SCAN, with Bader's analysis of the density", "program": "our DFT code", "known_error": "In our tests on over 100 crystals, our DFT code's and VASP's mean charges of an element differed by 0.01 e in the median, and by about 0.3 e at most, in perchlorates, where our DFT code's match a calculation with all the electrons."}, "notes": ["Sites are numbered by element in the order of the structure's list, and are given only where an element's atoms differ by 0.05 e or more.", "A Bader charge is not an oxidation state: in a salt it's usually smaller, and in an alloy it also counts how the atoms share the space.", "Our own script averages the atoms' charges, and gives any maximum of the density on a bond between two like atoms of a non-metal or metalloid to those atoms.", "Electrons between the atoms, as in an electride, count as an atom's unless the density has a maximum there.", "The remaining notes are on the crystal's structure and ground state.", "r²SCAN puts the magnetic metals Cr, Fe and Co too low in energy beside many of their compounds, so one that has been made can seem unstable, most of all where that element is among its competing phases.", "r²SCAN can give a metal moments that are too large, or that the real one lacks, and can choose the wrong order."], "structure": {"cell": {"a": 8.666, "c": 4.269}, "sites": [["Co", "2a", 0, 0, 0], ["Co", "16j", 0.0756, 0.3006, 0.2422], ["Ge", "8i", 0.1539, 0.1539, 0.7013], ["B", "4c", 0, 0.5, 0]], "relaxed_in": "r²SCAN", "starting_structure": "a calculated one, made by putting other elements into a structure from the Materials Project or the Crystallography Open Database and relaxing it with the learned potential PET-OMat"}, "values": {"mean_charges_e": {"Co": 0.03, "Ge": 0.07, "B": -0.29}, "charges_of_unlike_sites_e": {"Co1": -0.11, "Co2": 0.05}, "mean_basin_volumes_Å3": {"Co": 10.4, "Ge": 13.2, "B": 7.0}}, "ground_state": {"method": "r²SCAN", "program": "our DFT code", "energy_above_hull_meV_per_atom": 25, "magnetic_order": "ferromagnetic"}, "run_times": {"this_property": ["Our DFT code, r²SCAN single point with Bader charges (15 atoms, 648 k-points, spin-polarised): 82 s on 16 vCPUs (AMD EPYC)."]}}